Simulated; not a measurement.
{"formula": "Nb2VSi6", "space_group": "C222", "property": "orbital make-up of the electronic states", "method": {"name": "r²SCAN, with Löwdin's projections of the states", "program": "our DFT code", "known_error": "In our tests on 61 crystals, our DFT code and VASP agreed within 0.05 eV on a centre and 1 point on a share nine times in ten, but another choice of orbitals often changes a share by 10 to 60% of itself, and typically moves a centre by 0.1 eV, or by 0.3 for an early metal's d and 0.7 for a metal's p."}, "notes": ["Our DFT code projects the states on free atoms' orbitals, made orthogonal by Löwdin's method, and our own script averages over energy, so counts and shares are approximate.", "A shell's centre is the mean energy of the middle 80% of its filled states, over all its element's atoms, and its marks are the means around their 10% and 90% points. Its count includes its share of the bonds, so a formally empty shell has one too.", "Energies are from the Fermi level, and states are counted down to −17 eV. A shell may have gaps between its marks, so its centre is a mean and needn't be a level. Weight in a distant band can pull a mark far out, and the centre too.", "Densities of states are of both spins, and are converged to about 5%, except beside narrow peaks and in dips. Those at the Fermi level are averaged over about 0.1 eV, so beside a steep edge they take in its tail.", "The rest of the states lies in shells that aren't named, such as most elements' outer s, or in no orbital, as between the atoms. Most metals' empty p shells aren't projected on, so their neighbours' counts and shares take in part of that weight."], "values": {"filled_shells": {"Nb 4d": {"electrons_per_atom": 4.7, "centre_eV": -2.97, "lower_mark_eV": -7.6, "upper_mark_eV": -0.9}, "V 3d": {"electrons_per_atom": 4.1, "centre_eV": -1.97, "lower_mark_eV": -5.3, "upper_mark_eV": -0.4}, "Si 3p": {"electrons_per_atom": 2.7, "centre_eV": -4.38, "lower_mark_eV": -9.6, "upper_mark_eV": -1.6}}, "states_at_the_fermi_level_per_eV_per_atom": 0.41, "mean_states_per_eV_per_atom_in_ranges_from_the_fermi_level": {"−1.5 to 0 eV": 0.37, "−0.3 to 0 eV": 0.36, "0 to 0.3 eV": 0.39, "0 to 1.5 eV": 0.28}, "shares_at_the_fermi_level_percent": {"Nb 4d": 41, "V 3d": 35, "Si 3p": 18, "the rest": 7}, "states_at_the_fermi_level_per_eV_per_atom_of_its_element": {"Nb 4d": 0.75, "V 3d": 1.26, "Si 3p": 0.11}}, "structure": {"cell": {"a": 4.691, "b": 8.229, "c": 6.496}, "sites": [["Nb", "4k", 0.25, 0.25, 0.6654], ["V", "2a", 0, 0, 0], ["Si", "4g", 0, 0.3422, 0], ["Si", "8l", 0.2434, 0.4227, 0.3269]], "relaxed_in": "r²SCAN", "starting_structure": "a calculated one from the Alexandria database"}, "ground_state": {"method": "r²SCAN", "program": "our DFT code", "energy_above_hull_meV_per_atom": 25, "magnetic_order": "none"}, "notes_on_the_results": {"notes": ["Within 1.5 eV of the Fermi level the density of states, per eV and atom and averaged over about 0.1 eV, is highest (0.69) at the lower end of that range. Within 1.5 eV of the Fermi level it is lowest (0.078) at +1.15 eV."]}, "run_times": {"this_property": ["Our DFT code, r²SCAN single point with density of states (9 atoms, 486 k-points, 2,560-point k-mesh for the density of states): 32 s on 16 vCPUs (AMD EPYC)."]}}